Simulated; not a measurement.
{"formula": "Ba2MnS3", "space_group": "Pnma", "property": "band gap", "method": {"name": "HSE06, without phonons or spin–orbit coupling", "program": "dft", "known_error": "In our tests on eight chalcogenides of divalent manganese, HSE06 missed the measured gap by 0.3 eV on average, and was about 1 eV too narrow in the one oxide."}, "notes": ["Whether the gap is direct is judged in the zone of the magnetic cell, which is twice as large as the crystal's primitive cell and folds its bands.", "Excitations within a partly filled d shell can absorb light far below this gap.", "The remaining notes are on the crystal's structure and ground state.", "r²SCAN+rVV10 can choose the wrong magnetic order, or give one to a crystal that really has none."], "values": {"band_gap_eV": 2.78, "gap_type": "direct", "least_direct_gap_eV": 2.78}, "structure": {"cell": {"a": 8.795, "b": 4.295, "c": 17.057}, "sites": [["Ba", "4c", 0.0814, 0.25, 0.2131], ["Ba", "4c", 0.2417, 0.25, 0.9557], ["Mn", "4c", 0.1267, 0.25, 0.6326], ["S", "4c", -0.0053, 0.25, 0.3989], ["S", "4c", 0.1808, 0.25, 0.7709], ["S", "4c", 0.372, 0.25, 0.5723]], "relaxed_in": "r²SCAN+rVV10", "starting_structure": "a measured one from the Crystallography Open Database"}, "ground_state": {"method": "r²SCAN+rVV10", "program": "dft", "energy_above_hull_meV_per_atom": 0, "band_gap_eV": 1.97, "magnetic_order": "antiferromagnetic"}, "run_times": {"this_property": ["HSE06 single point (48 atoms, 4 k-points, spin-polarised): 33 s on 32 vCPUs (AMD EPYC)."]}}